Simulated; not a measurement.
{"formula": "GaTa4Te8", "space_group": "F-43m", "property": "magnetic moments under pressure", "method": {"name": "r²SCAN+rVV10, from cells of slightly less and more volume with the shape and atoms relaxed, at 0 K", "program": "dft", "known_error": "In our tests of r²SCAN on three strongly magnetic metals, the net moment's fall with pressure was within 12% of the measured one in two of them, but three times too small in YFe₂, and in 29 crystals whose d ln m/d ln V was 1 or more, another meta-GGA found no magnetic order in half, and typically differed by a factor of two in the rest."}, "notes": ["The values leave out spin–orbit coupling."], "caution": "Some of these results are doubtful; see the notes after them.", "structure": {"cell": {"a": 11.134}, "sites": [["Ga", "4a", 0, 0, 0], ["Ta", "16e", 0.4009, 0.4009, 0.4009], ["Te", "16e", 0.1366, 0.1366, 0.1366], ["Te", "16e", 0.638, 0.638, 0.638]], "relaxed_in": "r²SCAN+rVV10", "starting_structure": "a calculated one, made by putting other elements into a structure from the Materials Project or the Crystallography Open Database and relaxing it with the learned potential PET-OMat"}, "values": {"log_moment_slope_with_log_volume": 5.7, "hydrostatic_bulk_modulus_GPa": 69.0}, "ground_state": {"method": "r²SCAN+rVV10", "program": "dft", "energy_above_hull_meV_per_atom": 24, "magnetic_order": "ferromagnetic", "kind_of_order_is_decided_in_this_method": false}, "notes_on_the_results": {"notes": ["With 2% less and more volume (steps of 0.02 in ln V), and the shape and atoms relaxed, in the same magnetic order, the pressure changes by +1.45 and −1.31 GPa, which is a bulk modulus of 69.0 GPa.", "The integral of the spin density's size, which is 0.05 μB per atom, changes by −9.93% when squeezed and by +12.86% when stretched, so d ln m/d ln V is 5.70. The net moment changes by −0.058 and +0.075 μB per formula unit.", "A small strain leads to a lower energy, so the structure may be unstable, and these results are for it with its symmetry kept.", "The remaining notes are on the crystal's structure and ground state.", "The magnetic order is undecided, since the lowest states are too close to rank with confidence. DFT often gives a metal weak moments that the real one lacks, so this one's may not be real.", "The moments vanish in a run with spin–orbit coupling, so the magnetic order that is given may exist only without it."]}, "run_times": {"this_property": ["r²SCAN+rVV10 relaxation in a fixed cell, 3 runs (13 atoms, 7×7×7 k-mesh, spin-polarised): from 27 s (3 steps) to 44 s (4 steps) on 16 vCPUs (AMD EPYC), summing to 1.8 min."]}}